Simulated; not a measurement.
{"series": "Guests making the same hops into vacancies of amorphous Ni₅₅W₄₅, in which only the guest changes", "guest": "Na", "host": "amorphous Ni₅₅W₄₅", "what": "One Na atom on a site of Ni or W, hopping into a vacancy of that site's element beside it. A real glass needn't diffuse by vacancies, which can close up, above all when it's warm.", "method": "Plane-wave PAW DFT in our DFT code, in neutral cells at the host's own lattice, with a Gaussian smearing of 0.1 eV and no vibrational terms. r²SCAN relaxed the atoms to about 0.025 eV/Å, and ran climbing-image elastic bands to 0.06, at the one k-point (¼, ¼, ¼) and without the program's default test that a top has only one unstable direction. Its energies are single points with a search for lower electronic states, on a shifted 2×2×2 mesh, with a smooth cutoff centred on 510 eV, and are extrapolated to no smearing. PBEsol and RPBE have the same structures, scaled to the host's volume in that functional, with no relaxation or search of their own, so a very low barrier can come out negative. They start from r²SCAN's state, or for a foreign guest from V to Ni afresh, with a moment on it.", "search": "The learned potential PET-MAD-S 1.6 tried 24 random vacancies, each with up to three of its nearest like atoms. 18 stayed open at both ends of a hop with a barrier, and each took its easiest such hop. r²SCAN ran 12 of them for the host's own atom, and these are among those that it confirmed. So they aren't a fair sample of all its sites, and probably favour that atom over a guest. A guest starts from that atom's band. The potential also relaxed three bowed paths for it, and r²SCAN ran the lowest that went another way, if that was about as low. Other neighbours' hops, and the vacancy's way back round the guest, weren't tried.", "definitions": "The substitution energy is that of exchanging a host atom for the guest, with both elements as reservoirs. It and the binding count from any lower state to which the host relaxed once its atom was put back (host_settled_by_eV). A vacancy's formation energy is against its own element too. The binding is positive where the guest makes the vacancy cheaper to form. The barrier is the path's top over its start. The activation over the host's own atom is the guest's barrier, less that atom's on the same hop and less the binding. An element's reference is its crystal, relaxed in each functional: body-centred cubic Na; face-centred cubic Ni (μB an atom: 0.7 in r²SCAN, 0.6 in PBEsol, 0.7 in RPBE); body-centred cubic W. A rate is (kT/h) exp(−barrier/kT), with that prefactor assumed, for a guest that is already at the start. It ignores the hop back, and so is no rate of diffusion. Neighbours lie within 0.45 Å of the sum of the two covalent radii. Charges and volumes are Bader's, and are null where the program warned of unstable basins at or beside the guest, and for Be, whose charges proved erratic. Moments are Hirshfeld's, and in a host that is otherwise no magnet a small one on the cell alone may be an artefact. atoms_near lists those within 3.6 Å of the guest, by their x, y and z from it in Å. band is at the one k-point, and gives each image's distance of the guest from its start in Å, and its energy in eV. Of the other bands, an unfinished one was usually stopped as too high, so its top is no saddle, and one to no well ends under 0.05 eV below its top. band's_warnings are the program's own codes. estimated_change_at_a_relaxed_volume_eV comes from the pressures and the bulk modulus, and isn't included in any value.", "lab_check": "This missed its check. In 14 cases in glasses of metals alone, changes between guests in the main method's mean activation over the host's own atom were set against those in measured activation energies of diffusion (Hahn et al., 1987; Dörner and Mehrer, 1991; Sharma et al., 1994; Faupel et al., 2003). They were off by a mean of 0.28 eV, or 99% of their measured size, and 3 of the 6 over 0.3 eV had the right sign. No barrier, binding, substitution energy or vacancy's energy was checked by itself.", "known_errors": "Sites differ, and one guest's barriers in one host scatter by a median 60% of their mean. A missed path leaves a barrier too high. Twice as many bowed paths from another seed moved 48 barriers by a mean of 0.000 eV (0.0% of their mean size). Going from the one k-point to the mesh moved 1309 barriers of voids and vacancies by a mean of 0.05 eV (5% of their mean size), and a 3×3×3 mesh then moved 16 voids' barriers by a mean of 0.02 eV (1% of their mean size). VASP's r²SCAN, on the same structures, differed from 23 barriers by a mean of 0.005 eV (0.5% of their mean size). The test of a top's order left 13 voids' barriers unchanged, 12 of them in metallic glasses. Three more, in trial cells of nitrides, gave no comparison, as the repeat found a lower start. No larger cell was tried.", "the_host": {"cells": "3 periodic cells with no surface, chosen from four or five for a low energy and no strong Bragg peak, though so small a cell can be partly ordered or demixed. Learned potentials quenched them from the melt (NEP89, under 1 GPa, at about 2 and 30 K/ps; PET-MAD-S 1.6 at about 60 K/ps). The learned PET-MAD-S 1.6 annealed each briefly and kept whichever of 520 or more local disturbances, swaps of unlike atoms among them, lowered it, and r²SCAN relaxed it to about zero stress. Such a glass can still settle further, and a deposited film can be more porous, less pure or crystalline.", "atoms_in_a_cell": {"Ni": 55, "W": 45}, "in_r²SCAN_without_spin": {"density_g_cm3": 14.75, "one_cell's_rough_bulk_modulus_GPa": 280, "states_at_the_Fermi_level_per_eV_and_atom": 0.85, "mean_Bader_charges_e": {"Ni": -0.38, "W": 0.46}}}, "over_the_hops": {"on_Ni_sites": {"substitution_energy_eV": {"count": 3, "mean": {"r²SCAN": 3.3, "PBEsol": 3.49, "RPBE": 3.32}, "r²SCAN's_range": [2.59, 3.67], "r²SCAN's_standard_error": 0.35, "methods'_agreement_beyond_0.05_eV": {"on_each_member's_sign": {"agree": 3, "disagree": 0}, "on_each_pair's_order": {"agree": 2, "disagree": 0, "too_close_to_tell": 1}}}, "binding_to_the_vacancy_eV": {"count": 1, "mean": {"r²SCAN": -0.56, "PBEsol": -0.58, "RPBE": -0.51}, "methods'_agreement_beyond_0.05_eV": {"on_each_member's_sign": {"agree": 1, "disagree": 0}}}, "barrier_eV": null, "activation_over_the_host's_own_atom_eV": null}, "on_W_sites": {"substitution_energy_eV": {"count": 1, "mean": {"r²SCAN": 2.65, "PBEsol": 2.81, "RPBE": 2.64}, "methods'_agreement_beyond_0.05_eV": {"on_each_member's_sign": {"agree": 1, "disagree": 0}}}, "binding_to_the_vacancy_eV": {"count": 1, "mean": {"r²SCAN": 0.64, "PBEsol": 0.55, "RPBE": 0.6}, "methods'_agreement_beyond_0.05_eV": {"on_each_member's_sign": {"agree": 1, "disagree": 0}}}, "barrier_eV": null, "activation_over_the_host's_own_atom_eV": null}}, "hops": [{"hop": 1, "cell": 2, "between_sites_of": "Ni", "no_barrier": "From both sites the guest relaxed to within 1 Å of one place, so it makes no hop between them.", "no_binding": "The guest's places with and without the vacancy are 1.3 Å apart, so the difference between two sites might count as binding.", "doubts": ["At the start, the guest lies over 1 Å from its place in the hop of the host's own atom."], "substitution_energy_eV": {"r²SCAN": 3.63, "PBEsol": 3.85, "RPBE": 3.65}, "barrier_of_the_host's_own_atom_eV": {"r²SCAN": 0.3, "PBEsol": 0.24, "RPBE": 0.23}, "vacancy's_formation_energy_with_no_guest_eV": {"r²SCAN": 2.0, "PBEsol": 2.16, "RPBE": 1.98}, "in_r²SCAN": {"with_no_vacancy": {"distance_from_the_site_Å": 0.5, "neighbours": {"Ni": {"count": 6, "shortest_Å": 2.44, "mean_Å": 2.65}, "W": {"count": 9, "shortest_Å": 2.71, "mean_Å": 3.06}}, "charge_e": 0.72, "volume_Å³": 6.2, "moment_μB": 0.0}, "at_the_start": {"neighbours": {"Ni": {"count": 5, "shortest_Å": 2.51, "mean_Å": 2.84}, "W": {"count": 10, "shortest_Å": 2.85, "mean_Å": 3.19}}, "charge_e": 0.76, "volume_Å³": 7.2, "moment_μB": 0.0, "atoms_near": "Ni 1.21 -2.00 -0.92; Ni -2.29 -0.15 -1.06; Ni 0.30 1.98 1.92; W 2.40 1.35 0.73; W -1.80 2.18 0.49; W -1.20 -2.49 -0.98; W 2.36 -1.38 1.25; Ni 1.39 -0.49 -2.68; W 0.56 2.93 -0.67; W -0.05 -0.77 3.08; Ni -1.91 -2.03 1.79; W -0.96 -0.89 -3.17; Ni 2.41 1.60 -1.85; W -3.26 0.08 1.11; Ni -1.74 1.10 2.81; W 0.38 -3.19 1.44"}}}, {"hop": 2, "cell": 2, "between_sites_of": "W", "no_barrier": "From both sites the guest relaxed to within 1 Å of one place, so it makes no hop between them.", "substitution_energy_eV": {"r²SCAN": 2.65, "PBEsol": 2.81, "RPBE": 2.64}, "binding_to_the_vacancy_eV": {"r²SCAN": 0.64, "PBEsol": 0.55, "RPBE": 0.6}, "barrier_of_the_host's_own_atom_eV": {"r²SCAN": 0.96, "PBEsol": 0.93, "RPBE": 0.91}, "vacancy's_formation_energy_with_no_guest_eV": {"r²SCAN": 1.84, "PBEsol": 1.93, "RPBE": 1.64}, "in_r²SCAN": {"with_no_vacancy": {"distance_from_the_site_Å": 0.1, "neighbours": {"Ni": {"count": 6, "shortest_Å": 2.57, "mean_Å": 2.87}, "W": {"count": 9, "shortest_Å": 2.74, "mean_Å": 3.03}}, "charge_e": 0.74, "volume_Å³": 6.8, "moment_μB": 0.0}, "at_the_start": {"neighbours": {"Ni": {"count": 5, "shortest_Å": 2.65, "mean_Å": 2.81}, "W": {"count": 7, "shortest_Å": 2.96, "mean_Å": 3.16}}, "charge_e": 0.76, "volume_Å³": 7.7, "moment_μB": 0.0, "atoms_near": "Ni 1.09 1.11 -2.15; Ni 1.16 2.38 0.15; Ni -1.22 -2.40 -0.15; Ni -1.29 0.41 -2.56; W 2.91 0.53 0.21; W -2.85 -0.54 -0.61; W -2.12 -0.71 1.95; W 0.45 0.70 2.94; W 0.62 -2.33 -2.02; Ni 2.00 -1.59 1.86; W -0.15 -2.33 2.45; Ni 2.75 -0.81 -1.93"}}}, {"hop": 3, "cell": 3, "between_sites_of": "Ni", "no_barrier": "From both sites the guest relaxed to within 1 Å of one place, so it makes no hop between them.", "substitution_energy_eV": {"r²SCAN": 2.59, "PBEsol": 2.74, "RPBE": 2.67}, "binding_to_the_vacancy_eV": {"r²SCAN": -0.56, "PBEsol": -0.58, "RPBE": -0.51}, "barrier_of_the_host's_own_atom_eV": {"r²SCAN": 1.86, "PBEsol": 1.93, "RPBE": 1.76}, "vacancy's_formation_energy_with_no_guest_eV": {"r²SCAN": 0.44, "PBEsol": 0.55, "RPBE": 0.38}, "host_settled_by_eV": {"r²SCAN": 0.02}, "in_r²SCAN": {"with_no_vacancy": {"distance_from_the_site_Å": 0.2, "neighbours": {"Ni": {"count": 7, "shortest_Å": 2.45, "mean_Å": 2.62}, "W": {"count": 7, "shortest_Å": 2.71, "mean_Å": 2.99}}, "charge_e": 0.72, "volume_Å³": 6.2, "moment_μB": 0.0}, "at_the_start": {"neighbours": {"Ni": {"count": 6, "shortest_Å": 2.49, "mean_Å": 2.71}, "W": {"count": 7, "shortest_Å": 2.63, "mean_Å": 2.85}}, "charge_e": 0.71, "volume_Å³": 6.3, "moment_μB": 0.0, "atoms_near": "Ni -1.92 0.74 -1.40; Ni 1.16 -1.64 -1.58; Ni 2.35 0.42 -0.93; Ni 0.31 0.61 -2.53; W 1.84 1.09 1.52; W -2.24 -1.53 0.32; W -2.30 0.81 1.41; W 0.56 -2.71 0.65; W 0.81 2.49 -1.15; Ni -0.48 2.73 0.87; W -0.38 -1.25 2.66; Ni -0.36 1.29 2.80; W -1.27 -1.87 -2.15; Ni 3.03 -1.80 0.56"}}}, {"hop": 4, "cell": 3, "between_sites_of": "Ni", "no_barrier": "From both sites the guest relaxed to within 1 Å of one place, so it makes no hop between them.", "no_binding": "The guest's places with and without the vacancy are 2.0 Å apart, so the difference between two sites would count as binding.", "doubts": ["At the start, the guest lies over 1 Å from its place in the hop of the host's own atom."], "substitution_energy_eV": {"r²SCAN": 3.67, "PBEsol": 3.89, "RPBE": 3.65}, "barrier_of_the_host's_own_atom_eV": {"r²SCAN": 0.22, "PBEsol": 0.19, "RPBE": 0.18}, "vacancy's_formation_energy_with_no_guest_eV": {"r²SCAN": 1.72, "PBEsol": 1.87, "RPBE": 1.65}, "in_r²SCAN": {"with_no_vacancy": {"distance_from_the_site_Å": 0.2, "neighbours": {"Ni": {"count": 7, "shortest_Å": 2.32, "mean_Å": 2.59}, "W": {"count": 6, "shortest_Å": 2.58, "mean_Å": 2.95}}, "charge_e": 0.7, "volume_Å³": 6.0, "moment_μB": 0.0}, "at_the_start": {"neighbours": {"Ni": {"count": 5, "shortest_Å": 2.34, "mean_Å": 2.7}, "W": {"count": 8, "shortest_Å": 2.72, "mean_Å": 2.97}}, "charge_e": 0.71, "volume_Å³": 6.4, "moment_μB": 0.0, "atoms_near": "Ni -1.07 2.04 0.41; Ni 0.27 -2.29 0.94; Ni -0.38 -2.03 -1.43; W -1.15 -0.19 2.46; W 2.26 -1.48 -0.51; W -1.75 0.16 -2.16; W 1.07 -0.33 -2.61; Ni 1.70 -0.92 2.12; W 1.48 2.38 -0.62; W 0.97 1.64 2.19; Ni 3.00 0.73 1.09; W -2.03 -2.52 0.66; Ni -3.24 1.03 -0.20; W -0.61 2.57 -2.37"}}}], "run_times": ["r²SCAN relaxations and elastic bands in our DFT code, for a hop into a vacancy, 4 runs (99 atoms): 25 to 39 s each on one H200.", "searches for lower electronic states, and single points in r²SCAN, PBEsol and RPBE, in our DFT code, 6 runs (99 to 100 atoms): 46 to 142 s each on one H200.", "a search for paths on the learned potential PET-MAD-S 1.6, 4 runs (99 atoms): 51 to 253 s each on 4 vCPUs (AMD EPYC).", "r²SCAN relaxations and elastic bands in our DFT code, for a hop into a vacancy, 4 runs (99 atoms): 16 to 26 s each on one H100.", "searches for lower electronic states, and single points in r²SCAN, PBEsol and RPBE, in our DFT code, 10 runs (99 to 100 atoms): 38 to 58 s each on one H100.", "r²SCAN relaxations in our DFT code, of a guest on the host's site, 4 runs (100 atoms): 152 to 607 s each on 8 vCPUs (AMD EPYC, AMD EPYC 9755, Intel Xeon).", "r²SCAN relaxation of an element's crystal in our DFT code, 3 runs (1 atoms): 7 to 9 s each on 8 vCPUs (AMD EPYC).", "PBEsol relaxation of an element's crystal in our DFT code, 3 runs (1 atoms): 6 to 7 s each on 8 vCPUs (AMD EPYC).", "RPBE relaxation of an element's crystal in our DFT code, 3 runs (1 atoms): 7 to 8 s each on 8 vCPUs (AMD EPYC)."]}